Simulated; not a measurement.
{"series": "A film of a wurtzite-type crystal (0001), 8 cation planes thick, at the polar bulk's lattice, between CoAl(110) electrodes", "what_changes": "the film", "about": "These values are gathered from the members' own records, and the series may have further members that aren't given here. A pair of members is compared in the methods that have both. The methods disagree on it if two put it in opposite orders, each by more than any stated margin, and it's otherwise too close to tell if one is within that margin. Signs are counted likewise. A percentage is null where the mean size is within the margin. Agreement between methods doesn't show that they're right.", "quantities": [{"quantity": "the electron barrier at the top electrode, with the polarisation pointing towards it, with HSE06's band edges, in eV", "methods_and_checks": ["Each is a shorted, periodic stack at 0 K, relaxed in r²SCAN+rVV10 in VASP from one domain, with interfaces that the learned potential PET-MAD proposed. The other methods are single points on that structure. The electrodes are strained onto the film, by amounts and in cells that can differ between members. An alloy is one ordered arrangement. A stack with an electrode of pure Fe, Co or Ni has collinear spin, and any other has no spin, even if it's magnetic. A barrier is the distance from the Fermi level to the film's band edge, extrapolated to its outermost cations along the straight line of the electrostatic potential at its middle's atoms, whose slope is the field. In a polar (001) fluorite that line is fitted with a tail from each face, which falls to 31% a plane, so its field is the one that the middle would have without the faces' distortions. The values with HSE06's edges are r²SCAN+rVV10's, moved by HSE06's shift of the edge in the film's bulk, so for one bulk their changes are r²SCAN+rVV10's own. These ideal interfaces miss our marks against measured ones, which are rough, oxidised and full of defects. Our 52 barriers with HSE06's edges are a mean of 0.6 eV (28%) off, counting three that we couldn't calculate as wholly wrong, and their changes between electrodes 0.47 eV (94%), with 71% of signs right. In GaN the Fermi level always came out too near the valence band, by up to 1.2 eV. In our own tests, HSE06 in the whole stack differed from its edges alone by a mean of 0.15 eV, and by up to 0.7 (25%). An electrode twice as thick moved two stacks' barriers by up to 0.07 eV (3%), and Quantum ESPRESSO matched VASP's PBEsol barriers to a mean of 0.01 eV (under 1%). Faces of nearly the same energy can have very different barriers, and the search can miss a lower one. Between HfO₂, Hf₀.₅Zr₀.₅O₂ and ZrO₂ on one electrode, beyond the usual shift between those films, 30% of the barriers differed by over 0.25 eV (14% of their mean), and the worst by 2.5 eV, which can reverse the change on switching. So such a difference may come from the face that was found, and not from the film or electrode."], "members": [{"member": "AlN", "note": "Its cell has 42 Å², with an electrode strained by up to 5%. It has doubts on spin.", "HSE06's edges on r²SCAN+rVV10's line-up": 3.16}, {"member": "GaN", "note": "Its cell has 44 Å², with an electrode strained by up to 2%. It has doubts on spin.", "HSE06's edges on r²SCAN+rVV10's line-up": 1.82}, {"member": "Ga₀.₆₇Sc₀.₃₃N", "note": "Its cell has 85 Å², with an electrode strained by up to 7%. It has doubts on spin.", "HSE06's edges on r²SCAN+rVV10's line-up": 2.32}, {"member": "ZnO", "note": "Its cell has 45 Å², with an electrode strained by up to 1%. It has doubts on the k-mesh and spin. ", "HSE06's edges on r²SCAN+rVV10's line-up": 0.65}]}, {"quantity": "the electron barrier at the top electrode, with the polarisation pointing towards it, in eV", "methods_and_checks": ["Each is a shorted, periodic stack at 0 K, relaxed in r²SCAN+rVV10 in VASP from one domain, with interfaces that the learned potential PET-MAD proposed. The other methods are single points on that structure. The electrodes are strained onto the film, by amounts and in cells that can differ between members. An alloy is one ordered arrangement. A stack with an electrode of pure Fe, Co or Ni has collinear spin, and any other has no spin, even if it's magnetic. A barrier is the distance from the Fermi level to the film's band edge, extrapolated to its outermost cations along the straight line of the electrostatic potential at its middle's atoms, whose slope is the field. In a polar (001) fluorite that line is fitted with a tail from each face, which falls to 31% a plane, so its field is the one that the middle would have without the faces' distortions. These ideal interfaces miss our marks against measured ones, which are rough, oxidised and full of defects. Our 52 barriers with HSE06's edges are a mean of 0.6 eV (28%) off, counting three that we couldn't calculate as wholly wrong, and their changes between electrodes 0.47 eV (94%), with 71% of signs right. In GaN the Fermi level always came out too near the valence band, by up to 1.2 eV. In our own tests, HSE06 in the whole stack differed from its edges alone by a mean of 0.15 eV, and by up to 0.7 (25%). An electrode twice as thick moved two stacks' barriers by up to 0.07 eV (3%), and Quantum ESPRESSO matched VASP's PBEsol barriers to a mean of 0.01 eV (under 1%). Faces of nearly the same energy can have very different barriers, and the search can miss a lower one. Between HfO₂, Hf₀.₅Zr₀.₅O₂ and ZrO₂ on one electrode, beyond the usual shift between those films, 30% of the barriers differed by over 0.25 eV (14% of their mean), and the worst by 2.5 eV, which can reverse the change on switching. So such a difference may come from the face that was found, and not from the film or electrode."], "members": [{"member": "AlN", "note": "Its cell has 42 Å², with an electrode strained by up to 5%. It has doubts on spin.", "r²SCAN+rVV10": 3.07, "PBEsol": 2.55, "LDA": 2.62, "RPBE": 2.65}, {"member": "GaN", "note": "Its cell has 44 Å², with an electrode strained by up to 2%. It has doubts on spin.", "r²SCAN+rVV10": 1.45, "PBEsol": 1.13, "LDA": 1.17, "RPBE": 1.21}, {"member": "Ga₀.₆₇Sc₀.₃₃N", "note": "Its cell has 85 Å², with an electrode strained by up to 7%. It has doubts on spin.", "r²SCAN+rVV10": 1.99, "PBEsol": 1.68, "LDA": 1.71, "RPBE": 1.79}, {"member": "ZnO", "note": "Its cell has 45 Å², with an electrode strained by up to 1%. It has doubts on the k-mesh and spin. ", "r²SCAN+rVV10": 0.21, "PBEsol": -0.05, "LDA": -0.05, "RPBE": 0.08}], "agreement": {"margin": 0.05, "all methods": {"on_each_member's_sign": {"agree": 3, "disagree": 0, "too_close_to_tell": 1}, "on_each_pair's_order": {"agree": 6, "disagree": 0}}, "PBEsol against r²SCAN+rVV10": {"on_each_member's_sign": {"agree": 3, "disagree": 0, "too_close_to_tell": 1}, "on_each_pair's_order": {"agree": 6, "disagree": 0}, "mean_difference": -0.353, "mean_absolute_difference_as_percent_of_the_mean_size": 21.0, "mean_absolute_difference_in_changes_between_members_as_percent_of_their_mean_size": 8.7}, "LDA against r²SCAN+rVV10": {"on_each_member's_sign": {"agree": 3, "disagree": 0, "too_close_to_tell": 1}, "on_each_pair's_order": {"agree": 6, "disagree": 0}, "mean_difference": -0.317, "mean_absolute_difference_as_percent_of_the_mean_size": 18.9, "mean_absolute_difference_in_changes_between_members_as_percent_of_their_mean_size": 6.2}, "RPBE against r²SCAN+rVV10": {"on_each_member's_sign": {"agree": 4, "disagree": 0}, "on_each_pair's_order": {"agree": 6, "disagree": 0}, "mean_difference": -0.247, "mean_absolute_difference_as_percent_of_the_mean_size": 14.7, "mean_absolute_difference_in_changes_between_members_as_percent_of_their_mean_size": 10.0}}}, {"quantity": "the electron barrier at the top electrode, with the polarisation pointing away from it, with HSE06's band edges, in eV", "methods_and_checks": ["Each is a shorted, periodic stack at 0 K, relaxed in r²SCAN+rVV10 in VASP from one domain, with interfaces that the learned potential PET-MAD proposed. The other methods are single points on that structure. The electrodes are strained onto the film, by amounts and in cells that can differ between members. An alloy is one ordered arrangement. A stack with an electrode of pure Fe, Co or Ni has collinear spin, and any other has no spin, even if it's magnetic. A barrier is the distance from the Fermi level to the film's band edge, extrapolated to its outermost cations along the straight line of the electrostatic potential at its middle's atoms, whose slope is the field. In a polar (001) fluorite that line is fitted with a tail from each face, which falls to 31% a plane, so its field is the one that the middle would have without the faces' distortions. The values with HSE06's edges are r²SCAN+rVV10's, moved by HSE06's shift of the edge in the film's bulk, so for one bulk their changes are r²SCAN+rVV10's own. These ideal interfaces miss our marks against measured ones, which are rough, oxidised and full of defects. Our 52 barriers with HSE06's edges are a mean of 0.6 eV (28%) off, counting three that we couldn't calculate as wholly wrong, and their changes between electrodes 0.47 eV (94%), with 71% of signs right. In GaN the Fermi level always came out too near the valence band, by up to 1.2 eV. In our own tests, HSE06 in the whole stack differed from its edges alone by a mean of 0.15 eV, and by up to 0.7 (25%). An electrode twice as thick moved two stacks' barriers by up to 0.07 eV (3%), and Quantum ESPRESSO matched VASP's PBEsol barriers to a mean of 0.01 eV (under 1%). Faces of nearly the same energy can have very different barriers, and the search can miss a lower one. Between HfO₂, Hf₀.₅Zr₀.₅O₂ and ZrO₂ on one electrode, beyond the usual shift between those films, 30% of the barriers differed by over 0.25 eV (14% of their mean), and the worst by 2.5 eV, which can reverse the change on switching. So such a difference may come from the face that was found, and not from the film or electrode."], "members": [{"member": "AlN", "note": "Its cell has 42 Å², with an electrode strained by up to 5%. It has doubts on spin.", "HSE06's edges on r²SCAN+rVV10's line-up": 2.61}, {"member": "GaN", "note": "Its cell has 44 Å², with an electrode strained by up to 2%. It has doubts on spin.", "HSE06's edges on r²SCAN+rVV10's line-up": 0.97}, {"member": "Ga₀.₆₇Sc₀.₃₃N", "note": "Its cell has 85 Å², with an electrode strained by up to 7%. It has doubts on spin.", "HSE06's edges on r²SCAN+rVV10's line-up": 1.52}, {"member": "ZnO", "note": "Its cell has 45 Å², with an electrode strained by up to 1%. It has doubts on the k-mesh and spin. ", "HSE06's edges on r²SCAN+rVV10's line-up": -0.55}]}, {"quantity": "the electron barrier at the top electrode, with the polarisation pointing away from it, in eV", "methods_and_checks": ["Each is a shorted, periodic stack at 0 K, relaxed in r²SCAN+rVV10 in VASP from one domain, with interfaces that the learned potential PET-MAD proposed. The other methods are single points on that structure. The electrodes are strained onto the film, by amounts and in cells that can differ between members. An alloy is one ordered arrangement. A stack with an electrode of pure Fe, Co or Ni has collinear spin, and any other has no spin, even if it's magnetic. A barrier is the distance from the Fermi level to the film's band edge, extrapolated to its outermost cations along the straight line of the electrostatic potential at its middle's atoms, whose slope is the field. In a polar (001) fluorite that line is fitted with a tail from each face, which falls to 31% a plane, so its field is the one that the middle would have without the faces' distortions. These ideal interfaces miss our marks against measured ones, which are rough, oxidised and full of defects. Our 52 barriers with HSE06's edges are a mean of 0.6 eV (28%) off, counting three that we couldn't calculate as wholly wrong, and their changes between electrodes 0.47 eV (94%), with 71% of signs right. In GaN the Fermi level always came out too near the valence band, by up to 1.2 eV. In our own tests, HSE06 in the whole stack differed from its edges alone by a mean of 0.15 eV, and by up to 0.7 (25%). An electrode twice as thick moved two stacks' barriers by up to 0.07 eV (3%), and Quantum ESPRESSO matched VASP's PBEsol barriers to a mean of 0.01 eV (under 1%). Faces of nearly the same energy can have very different barriers, and the search can miss a lower one. Between HfO₂, Hf₀.₅Zr₀.₅O₂ and ZrO₂ on one electrode, beyond the usual shift between those films, 30% of the barriers differed by over 0.25 eV (14% of their mean), and the worst by 2.5 eV, which can reverse the change on switching. So such a difference may come from the face that was found, and not from the film or electrode."], "members": [{"member": "AlN", "note": "Its cell has 42 Å², with an electrode strained by up to 5%. It has doubts on spin.", "r²SCAN+rVV10": 2.52, "PBEsol": 2.07, "LDA": 2.18, "RPBE": 2.14}, {"member": "GaN", "note": "Its cell has 44 Å², with an electrode strained by up to 2%. It has doubts on spin.", "r²SCAN+rVV10": 0.59, "PBEsol": 0.38, "LDA": 0.43, "RPBE": 0.43}, {"member": "Ga₀.₆₇Sc₀.₃₃N", "note": "Its cell has 85 Å², with an electrode strained by up to 7%. It has doubts on spin.", "r²SCAN+rVV10": 1.19, "PBEsol": 0.99, "LDA": 1.04, "RPBE": 1.07}, {"member": "ZnO", "note": "Its cell has 45 Å², with an electrode strained by up to 1%. It has doubts on the k-mesh and spin. ", "r²SCAN+rVV10": -0.99, "PBEsol": -1.03, "LDA": -1.0, "RPBE": -0.99}], "agreement": {"margin": 0.05, "all methods": {"on_each_member's_sign": {"agree": 4, "disagree": 0}, "on_each_pair's_order": {"agree": 6, "disagree": 0}}, "PBEsol against r²SCAN+rVV10": {"on_each_member's_sign": {"agree": 4, "disagree": 0}, "on_each_pair's_order": {"agree": 6, "disagree": 0}, "mean_difference": -0.225, "mean_absolute_difference_as_percent_of_the_mean_size": 17.0, "mean_absolute_difference_in_changes_between_members_as_percent_of_their_mean_size": 11.1}, "LDA against r²SCAN+rVV10": {"on_each_member's_sign": {"agree": 4, "disagree": 0}, "on_each_pair's_order": {"agree": 6, "disagree": 0}, "mean_difference": -0.165, "mean_absolute_difference_as_percent_of_the_mean_size": 12.5, "mean_absolute_difference_in_changes_between_members_as_percent_of_their_mean_size": 9.0}, "RPBE against r²SCAN+rVV10": {"on_each_member's_sign": {"agree": 4, "disagree": 0}, "on_each_pair's_order": {"agree": 6, "disagree": 0}, "mean_difference": -0.165, "mean_absolute_difference_as_percent_of_the_mean_size": 12.5, "mean_absolute_difference_in_changes_between_members_as_percent_of_their_mean_size": 10.6}}}, {"quantity": "the upward polarisation in the film's middle, as a share of the bulk's at the same strain, after relaxing from the upward state", "methods_and_checks": ["Each is a shorted, periodic stack at 0 K, relaxed in r²SCAN+rVV10 in VASP from one domain, with interfaces that the learned potential PET-MAD proposed. The other methods are single points on that structure. The electrodes are strained onto the film, by amounts and in cells that can differ between members. An alloy is one ordered arrangement. A stack with an electrode of pure Fe, Co or Ni has collinear spin, and any other has no spin, even if it's magnetic. The barriers' changes on switching also miss our mark. Eight are a mean of 0.7 eV (130%) from measured ones, which is worse than guessing no change. SrRuO₃'s screening length on BaTiO₃ is 2.1 and 3.4 times two measured ones. An electrode twice as thick moved two stacks' changes by 0.05 eV (14 and 10%). Faces of nearly the same energy can have very different barriers, and the search can miss a lower one. Between HfO₂, Hf₀.₅Zr₀.₅O₂ and ZrO₂ on one electrode, beyond the usual shift between those films, 30% of the barriers differed by over 0.25 eV (14% of their mean), and the worst by 2.5 eV, which can reverse the change on switching. So such a difference may come from the face that was found, and not from the film or electrode."], "members": [{"member": "AlN", "note": "Its cell has 42 Å², with an electrode strained by up to 5%. It has doubts on spin.", "r²SCAN+rVV10": 1.01}, {"member": "GaN", "note": "Its cell has 44 Å², with an electrode strained by up to 2%. It has doubts on spin.", "r²SCAN+rVV10": 1.01}, {"member": "Ga₀.₆₇Sc₀.₃₃N", "note": "Its cell has 85 Å², with an electrode strained by up to 7%. It has doubts on spin.", "r²SCAN+rVV10": 1.03}, {"member": "ZnO", "note": "Its cell has 45 Å², with an electrode strained by up to 1%. It has doubts on the k-mesh and spin. ", "r²SCAN+rVV10": 1.04}]}, {"quantity": "the top electrode's electron barrier with the polarisation pointing away from it, less that with it pointing towards it, in eV", "methods_and_checks": ["Each is a shorted, periodic stack at 0 K, relaxed in r²SCAN+rVV10 in VASP from one domain, with interfaces that the learned potential PET-MAD proposed. The other methods are single points on that structure. The electrodes are strained onto the film, by amounts and in cells that can differ between members. An alloy is one ordered arrangement. A stack with an electrode of pure Fe, Co or Ni has collinear spin, and any other has no spin, even if it's magnetic. A barrier is the distance from the Fermi level to the film's band edge, extrapolated to its outermost cations along the straight line of the electrostatic potential at its middle's atoms, whose slope is the field. In a polar (001) fluorite that line is fitted with a tail from each face, which falls to 31% a plane, so its field is the one that the middle would have without the faces' distortions. A cubic electrode on a perovskite starts from one registry in both polarities, and otherwise each polarity has its own lowest interfaces. A change in their bonding can outweigh the imperfect screening, and reverse the sign. The barriers' changes on switching also miss our mark. Eight are a mean of 0.7 eV (130%) from measured ones, which is worse than guessing no change. SrRuO₃'s screening length on BaTiO₃ is 2.1 and 3.4 times two measured ones. An electrode twice as thick moved two stacks' changes by 0.05 eV (14 and 10%). Faces of nearly the same energy can have very different barriers, and the search can miss a lower one. Between HfO₂, Hf₀.₅Zr₀.₅O₂ and ZrO₂ on one electrode, beyond the usual shift between those films, 30% of the barriers differed by over 0.25 eV (14% of their mean), and the worst by 2.5 eV, which can reverse the change on switching. So such a difference may come from the face that was found, and not from the film or electrode."], "members": [{"member": "AlN", "note": "Its cell has 42 Å², with an electrode strained by up to 5%. It has doubts on spin.", "r²SCAN+rVV10": -0.55, "PBEsol": -0.47, "LDA": -0.44, "RPBE": -0.5}, {"member": "GaN", "note": "Its cell has 44 Å², with an electrode strained by up to 2%. It has doubts on spin.", "r²SCAN+rVV10": -0.85, "PBEsol": -0.75, "LDA": -0.74, "RPBE": -0.78}, {"member": "Ga₀.₆₇Sc₀.₃₃N", "note": "Its cell has 85 Å², with an electrode strained by up to 7%. It has doubts on spin.", "r²SCAN+rVV10": -0.8, "PBEsol": -0.69, "LDA": -0.67, "RPBE": -0.72}, {"member": "ZnO", "note": "Its cell has 45 Å², with an electrode strained by up to 1%. It has doubts on the k-mesh and spin. ", "r²SCAN+rVV10": -1.2, "PBEsol": -0.98, "LDA": -0.95, "RPBE": -1.08}], "agreement": {"margin": 0.05, "all methods": {"on_each_member's_sign": {"agree": 4, "disagree": 0}, "on_each_pair's_order": {"agree": 5, "disagree": 0, "too_close_to_tell": 1}}, "PBEsol against r²SCAN+rVV10": {"on_each_member's_sign": {"agree": 4, "disagree": 0}, "on_each_pair's_order": {"agree": 5, "disagree": 0, "too_close_to_tell": 1}, "mean_difference": 0.128, "mean_absolute_difference_as_percent_of_the_mean_size": 15.0, "mean_absolute_difference_in_changes_between_members_as_percent_of_their_mean_size": 21.5}, "LDA against r²SCAN+rVV10": {"on_each_member's_sign": {"agree": 4, "disagree": 0}, "on_each_pair's_order": {"agree": 5, "disagree": 0, "too_close_to_tell": 1}, "mean_difference": 0.15, "mean_absolute_difference_as_percent_of_the_mean_size": 17.6, "mean_absolute_difference_in_changes_between_members_as_percent_of_their_mean_size": 22.0}, "RPBE against r²SCAN+rVV10": {"on_each_member's_sign": {"agree": 4, "disagree": 0}, "on_each_pair's_order": {"agree": 5, "disagree": 0, "too_close_to_tell": 1}, "mean_difference": 0.08, "mean_absolute_difference_as_percent_of_the_mean_size": 9.4, "mean_absolute_difference_in_changes_between_members_as_percent_of_their_mean_size": 11.0}}}, {"quantity": "the top electrode's effective screening length, in Å", "methods_and_checks": ["Each is a shorted, periodic stack at 0 K, relaxed in r²SCAN+rVV10 in VASP from one domain, with interfaces that the learned potential PET-MAD proposed. The other methods are single points on that structure. The electrodes are strained onto the film, by amounts and in cells that can differ between members. An alloy is one ordered arrangement. A stack with an electrode of pure Fe, Co or Ni has collinear spin, and any other has no spin, even if it's magnetic. A barrier is the distance from the Fermi level to the film's band edge, extrapolated to its outermost cations along the straight line of the electrostatic potential at its middle's atoms, whose slope is the field. In a polar (001) fluorite that line is fitted with a tail from each face, which falls to 31% a plane, so its field is the one that the middle would have without the faces' distortions. The effective screening length is ε₀ times the barrier's change on switching, over the displacement field's. A cubic electrode on a perovskite starts from one registry in both polarities, and otherwise each polarity has its own lowest interfaces. A change in their bonding can outweigh the imperfect screening, and reverse the sign. The barriers' changes on switching also miss our mark. Eight are a mean of 0.7 eV (130%) from measured ones, which is worse than guessing no change. SrRuO₃'s screening length on BaTiO₃ is 2.1 and 3.4 times two measured ones. An electrode twice as thick moved two stacks' changes by 0.05 eV (14 and 10%). Faces of nearly the same energy can have very different barriers, and the search can miss a lower one. Between HfO₂, Hf₀.₅Zr₀.₅O₂ and ZrO₂ on one electrode, beyond the usual shift between those films, 30% of the barriers differed by over 0.25 eV (14% of their mean), and the worst by 2.5 eV, which can reverse the change on switching. So such a difference may come from the face that was found, and not from the film or electrode."], "members": [{"member": "AlN", "note": "Its cell has 42 Å², with an electrode strained by up to 5%. It has doubts on spin.", "r²SCAN+rVV10": -0.018}, {"member": "GaN", "note": "Its cell has 44 Å², with an electrode strained by up to 2%. It has doubts on spin.", "r²SCAN+rVV10": -0.027}, {"member": "Ga₀.₆₇Sc₀.₃₃N", "note": "Its cell has 85 Å², with an electrode strained by up to 7%. It has doubts on spin.", "r²SCAN+rVV10": -0.029}, {"member": "ZnO", "note": "Its cell has 45 Å², with an electrode strained by up to 1%. It has doubts on the k-mesh and spin. ", "r²SCAN+rVV10": -0.058}]}, {"quantity": "the field along the polarisation, in MV/cm", "methods_and_checks": ["Each is a shorted, periodic stack at 0 K, relaxed in r²SCAN+rVV10 in VASP from one domain, with interfaces that the learned potential PET-MAD proposed. The other methods are single points on that structure. The electrodes are strained onto the film, by amounts and in cells that can differ between members. An alloy is one ordered arrangement. A stack with an electrode of pure Fe, Co or Ni has collinear spin, and any other has no spin, even if it's magnetic. A barrier is the distance from the Fermi level to the film's band edge, extrapolated to its outermost cations along the straight line of the electrostatic potential at its middle's atoms, whose slope is the field. In a polar (001) fluorite that line is fitted with a tail from each face, which falls to 31% a plane, so its field is the one that the middle would have without the faces' distortions. A cubic electrode on a perovskite starts from one registry in both polarities, and otherwise each polarity has its own lowest interfaces. A change in their bonding can outweigh the imperfect screening, and reverse the sign. The barriers' changes on switching also miss our mark. Eight are a mean of 0.7 eV (130%) from measured ones, which is worse than guessing no change. SrRuO₃'s screening length on BaTiO₃ is 2.1 and 3.4 times two measured ones. An electrode twice as thick moved two stacks' changes by 0.05 eV (14 and 10%). Faces of nearly the same energy can have very different barriers, and the search can miss a lower one. Between HfO₂, Hf₀.₅Zr₀.₅O₂ and ZrO₂ on one electrode, beyond the usual shift between those films, 30% of the barriers differed by over 0.25 eV (14% of their mean), and the worst by 2.5 eV, which can reverse the change on switching. So such a difference may come from the face that was found, and not from the film or electrode."], "members": [{"member": "AlN", "note": "Its cell has 42 Å², with an electrode strained by up to 5%. It has doubts on spin.", "r²SCAN+rVV10": 3.17, "PBEsol": 2.72, "LDA": 2.53, "RPBE": 2.89}, {"member": "GaN", "note": "Its cell has 44 Å², with an electrode strained by up to 2%. It has doubts on spin.", "r²SCAN+rVV10": 4.7, "PBEsol": 4.13, "LDA": 4.06, "RPBE": 4.27}, {"member": "Ga₀.₆₇Sc₀.₃₃N", "note": "Its cell has 85 Å², with an electrode strained by up to 7%. It has doubts on spin.", "r²SCAN+rVV10": 4.41, "PBEsol": 3.77, "LDA": 3.66, "RPBE": 3.94}, {"member": "ZnO", "note": "Its cell has 45 Å², with an electrode strained by up to 1%. It has doubts on the k-mesh and spin. ", "r²SCAN+rVV10": 6.57, "PBEsol": 5.37, "LDA": 5.21, "RPBE": 5.88}], "agreement": {"margin": 0.3, "all methods": {"on_each_member's_sign": {"agree": 4, "disagree": 0}, "on_each_pair's_order": {"agree": 5, "disagree": 0, "too_close_to_tell": 1}}, "PBEsol against r²SCAN+rVV10": {"on_each_member's_sign": {"agree": 4, "disagree": 0}, "on_each_pair's_order": {"agree": 5, "disagree": 0, "too_close_to_tell": 1}, "mean_difference": -0.715, "mean_absolute_difference_as_percent_of_the_mean_size": 15.2, "mean_absolute_difference_in_changes_between_members_as_percent_of_their_mean_size": 22.1}, "LDA against r²SCAN+rVV10": {"on_each_member's_sign": {"agree": 4, "disagree": 0}, "on_each_pair's_order": {"agree": 5, "disagree": 0, "too_close_to_tell": 1}, "mean_difference": -0.848, "mean_absolute_difference_as_percent_of_the_mean_size": 18.0, "mean_absolute_difference_in_changes_between_members_as_percent_of_their_mean_size": 21.6}, "RPBE against r²SCAN+rVV10": {"on_each_member's_sign": {"agree": 4, "disagree": 0}, "on_each_pair's_order": {"agree": 5, "disagree": 0, "too_close_to_tell": 1}, "mean_difference": -0.468, "mean_absolute_difference_as_percent_of_the_mean_size": 9.9, "mean_absolute_difference_in_changes_between_members_as_percent_of_their_mean_size": 12.1}}}]}